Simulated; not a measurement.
{"formula": "Au3NbTe4", "space_group": "P-43m", "property": "point defect", "of": {"defect": "Mo on Nb's site"}, "method": {"name": "HSE06 supercell at one k-point, with the atoms held where r²SCAN+rVV10 left them after a search in PBEsol, and corrected for its size", "program": "VASP 6.6.1, with our DFT code for the band gap and the permittivities, and pydefect 0.10.1 for the correction"}, "notes": ["Charges from +1 to −3 were calculated, in a supercell of 48 atoms whose images lie 10.8 Å apart. There, at one mean-value k-point, away from Γ, VASP relaxed 22 defect structures with PBEsol, and then, with r²SCAN+rVV10, the best at each charge that the defect held. A relaxation stops, often at its first step in the second functional, once it is predicted to gain under 4 meV more in the first or 8 meV in the second, and that gain is counted. One that runs out of steps may have up to 50 meV left. The size correction (after Kumagai and Oba) uses a static permittivity of 11.1.", "Where Mo has a partly filled d or f shell, its levels are less sure, since its structures and spins come from semilocal functionals, and a hybrid too can misplace such a shell.", "Each charge's spin was chosen at a k-point that splits degenerate levels, and in PBEsol unless another came close there, so a higher one may be the true one. Only the nearest neighbours are listed, so longer bonds may be left out.", "The remaining notes are on the crystal's structure and ground state.", "Without spin–orbit coupling, a narrow gap in r²SCAN+rVV10 of a compound of Sb, Te, Hg or Tl can be too wide as well as too narrow."], "structure": {"cell": {"a": 6.209}, "sites": [["Au", "3c", 0, 0.5, 0.5], ["Nb", "1b", 0.5, 0.5, 0.5], ["Te", "4e", 0.2462, 0.2462, 0.2462]], "relaxed_in": "r²SCAN+rVV10", "starting_structure": "a calculated one from the Alexandria database"}, "values": {"host_band_gap_eV": 1.57, "stable_charges": [1, 0, -1], "transition_levels": [{"charges": "+1/0", "above_valence_band_eV": 0.62, "below_conduction_band_eV": 0.96}, {"charges": "0/-1", "above_valence_band_eV": 1.06, "below_conduction_band_eV": 0.51}]}, "ground_state": {"method": "r²SCAN+rVV10", "program": "our DFT code", "energy_above_hull_meV_per_atom": 1, "magnetic_order": "none"}, "notes_on_the_results": {"notes": ["VASP then ran HSE06 on four of the defect's structures and on the perfect cell, with the atoms held. Those are the states that were stable in r²SCAN or might become so, with any other spin that lay lowest in PBEsol but that neither of the two could hold, and the hybrid hasn't tested any other charge. The valence-band top is the perfect cell's highest level, moved by r²SCAN's step from its k-point to the true top, and the gap of 1.6 eV is HSE06's by our DFT code. These values leave out spin–orbit coupling, which narrows the ground state's gap by 0.09 eV.", "As the Fermi level rises through the gap, the defect's charge goes from +1 to 0, then −1. (+1/0) lies 0.62 eV above the valence-band top and 0.96 eV below the conduction-band bottom. (0/−1) lies 1.06 eV above the valence-band top and 0.51 eV below the conduction-band bottom.", "Counting from the valence-band top, the study from r²SCAN+rVV10's energies, in the same gap, has (+1/0) at 0.73 eV; (0/−1) at 1.11 eV.", "At a charge of +1, it has 4 Te at 2.68 Å and 6 Au at 3.10 Å, where Nb had 4 Te at 2.73 Å and 6 Au at 3.10 Å. At a charge of 0, with one unpaired electron and 86% of the atoms' spin on one Mo, it has 4 Te at 2.69 Å and 6 Au at 3.08 to 3.16 Å, where Nb had 4 Te at 2.73 Å and 6 Au at 3.10 Å. At a charge of −1, with two unpaired electrons and 89% of the atoms' spin on one Mo, it has 4 Te at 2.71 Å and 6 Au at 3.13 to 3.18 Å, where Nb had 4 Te at 2.73 Å and 6 Au at 3.10 Å."], "on_the_method": {"known_error": "Twenty donors' levels were 0.13 eV from measured ones on average, but the eight deeper than 0.1 eV were 0.3 off and the worst 1.2."}}, "run_times": {"this_property": ["Our DFT code, r²SCAN single point, 2 runs (8 atoms): 8 s (54 k-points) and 11 s (256 k-points) on 4 vCPUs (AMD EPYC).", "Our DFT code, r²SCAN single point with band energies, 2 runs (8 atoms, 54 k-points): 11 s (bands at 14 k-points) and 13 s (bands at 19 k-points) on 4 vCPUs (AMD EPYC).", "Our DFT code, HSE06 single point with band energies (8 atoms, 54 k-points, bands at 4 k-points): 65 s on 16 vCPUs (AMD EPYC).", "Our DFT code, r²SCAN single point with band energies (8 atoms, 5×5×5 k-mesh, bands at 4 k-points): 12 s on 4 vCPUs (AMD EPYC).", "Our DFT code, r²SCAN DFPT Γ-point phonons, permittivity and Born charges with their ground state (8 atoms, 5×5×5 k-mesh, further k-points of its own for the field's response): 48 s on 16 vCPUs (AMD EPYC).", "pydefect, finite-size charge corrections, 27 runs: 2 to 3 s each on 4 vCPUs (AMD EPYC), summing to 64 s.", "Its runs, timed or not, include those on the perfect crystal, and the semilocal search for the defect's structures."]}}